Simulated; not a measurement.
{"formula": "Ca2YbCu2O4Cl2", "space_group": "I4/mmm", "property": "magnetic ground state among collinear orders", "method": {"name": "r²SCAN+U (U = 3 eV on Cu)", "program": "dft", "known_error": "It can choose the wrong order, or give one to a crystal that really has none, and on three antiferromagnets of divalent Cu in our tests, r²SCAN with a U made the strongest coupling 1.3 to 1.9 times the measured one."}, "notes": ["The moments are spins alone, and a site's is that within a sphere whose radius is about 0.4 of its atom's shortest bond.", "The values with spin–orbit coupling rest on a further run, with no atom moved and the spins started along c. All the others leave it out.", "r²SCAN binds trivalent Yb too weakly, by about 0.6 eV for each Yb atom beyond its usual error, and divalent YbCl₂ by 0.4, in our tests against measurement. It also puts Yb's filled 4f levels too high, which narrows the gap of a compound of divalent Yb or closes it."], "caution": "Some of these results are doubtful; see the notes after them.", "structure": {"cell": {"a": 3.89, "c": 20.99}, "sites": [["Ca", "4e", 0, 0, 0.1475], ["Yb", "2a", 0, 0, 0], ["Cu", "4e", 0, 0, 0.431], ["O", "8g", 0, 0.5, 0.0715], ["Cl", "4e", 0, 0, 0.2982]], "relaxed_in": "r²SCAN+U (U = 3 eV on Cu)", "starting_structure": "a calculated one from the Open Quantum Materials Database"}, "values": {"magnetic_order": "antiferromagnetic", "kind_of_order_is_decided_in_this_method": true, "net_moment_μB_per_formula_unit": 0.0, "site_moments_μB": {"Yb": [0.6, -0.6], "Cu": [0.36, -0.36], "O": [0.08, -0.08, 0.0]}, "with_spin_orbit": {"sizes_of_spin_moments_μB": {"Yb": 0.54, "Cu": 0.35}}, "without_it_on_the_same_k_points": {"sizes_of_spin_moments_μB": {"Yb": 0.62, "Cu": 0.35}}, "list_of_orders": [{"order": "the ground state's order (spins opposed in all of the Cu–Cu pairs at 2.88 Å and half at 3.89 Å)", "energy_meV_per_magnetic_atom": -25}, {"order": "spins opposed in none of the Cu–Cu pairs at 2.88 Å and half at 3.89 Å", "energy_meV_per_magnetic_atom": -25}, {"order": "spins opposed in all of the Cu–Cu pairs at 2.88 Å and all at 3.89 Å", "energy_meV_per_magnetic_atom": -15.4}, {"order": "spins opposed in none of the Cu–Cu pairs at 2.88 Å and all at 3.89 Å", "energy_meV_per_magnetic_atom": -15.1}, {"order": "parallel spins (0.1 μB on Cu)", "energy_meV_per_magnetic_atom": 0}]}, "ground_state": {"method": "r²SCAN+U", "program": "dft", "energy_above_hull_meV_per_atom": 86}, "notes_on_the_results": {"notes": ["By their coarse meshes of k-points, the list's energies can be several meV off.", "Cu spins are opposed in all of the Cu–Cu pairs at 2.90 Å and in half at 3.89 Å. Yb spins are opposed in half of the Yb–Yb pairs at 3.89 Å and in all at 5.50 Å. The pairs of Cu spins that O bridges at over 140° are Cu–O–Cu at 3.89 Å (177°), half opposed.", "This is the lowest state found from 14 collinear starts. The list's distances and energies, per Yb or Cu atom, are from rougher runs with fewer k-points, on the structure relaxed from parallel spins. With the two compared states relaxed and with the full k-points, this state lies 22 meV per Yb or Cu atom below parallel spins. The list leaves out further states, from 0.0 up.", "The electrons with a U may settle in several states, and this is the lowest that a search found in this cell.", "The crystal comes out as a metal with its U, which suits insulators: a U favours moments, and an order of charges or orbitals that would open a gap can be missed."]}}